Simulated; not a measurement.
{"material": "amorphous SiO₂/largely crystalline HfO₂ with an oxide layer of 75% Ga and 25% La", "family": "dipole layers between amorphous silica and largely crystalline hafnia", "design": {"dopant": "Ga", "codopant": "La", "share": 25}, "added_cations_1e14_per_cm2": {"Ga": 5.44, "La": 1.81}, "method": "Learned potentials made this structure. NEP89 quenched the two films, and PET-MAD relaxed them, and then, with every mass set to 25 u, melted the middle of the stack at 5000 K, held it at 3200 K for 4.5 ps, cooled it to 1400 K in 9 ps and then to 100 K, and relaxed it. r²SCAN at 500 eV (PAW, Γ point, dipole correction) then relaxed it for up to 12 steps, towards 0.12 eV/Å. Atoms tagged 0 stayed where the potentials put them, and those tagged 2 moved as one body. The undoped stacks' and crystalline oxides' values were calculated beforehand in the DFT code, with the same PAW files. A threshold shift is the vacuum step of a blank, which is the same stack with a layer of HfO₂, less this stack's.", "check_against_measurements": "This method missed its check: for six elements, differences between mean shifts were 0.32 V off, where 0.25 was allowed and predicting no change gives 0.44. That supports a large change's direction, and not its size. The other quantities are unchecked. No measured shift was compared for Ga.", "limits": "There is no silicon channel, gate metal or fixed charge, and the layer was put at the interface by hand. The potentials have no explicit long-range electrostatics. PET-MAD's energies favour large dipoles more than r²SCAN's do, so it probably exaggerates differences between layers. The slab's free faces can set its gap. The melt's height is fixed by an assumed volume for each oxide, which the added thickness mostly repeats.", "note": "This is one small glass. Its step scatters from glass to glass by 0.6 to 1.2 V, depending on the layer, so only the mean of many is a prediction. A state's shares are as the DFT code divides it among the atoms, and another division would give other shares.", "zero_of_the_shifts": "The blank only adds HfO₂ to HfO₂, which should shift nothing, yet its vacuum step lies 0.26 ± 0.05 V from that of the stack with no layer, for an unknown cause. So the zero of these shifts is unsure by about that much, and those from the blank were mostly more negative than the measured ones. This layer's mean shift is negative from the blank and positive from the stack with no layer, so the calculation doesn't show which way it moves a threshold.", "threshold_shift_of_all_cells_V": {"mean": -0.151, "standard_error": 0.07, "cells": 128, "mean_from_the_stack_with_no_layer": 0.114}, "r2SCAN": {"vacuum_step_hafnia_less_silica_eV": -1.466, "slab_gap_eV": 3.626, "highest_filled_state_shares": {"Si": 0.0, "O": 0.94, "Hf": 0.05, "La": 0.0, "Ga": 0.01}, "lowest_empty_state_shares": {"Si": 0.02, "O": 0.55, "Hf": 0.27, "La": 0.01, "Ga": 0.16}, "threshold_shift_V": 0.614, "largest_force_left_eV_per_angstrom": 0.089, "dopants": {"Ga": {"effective_coordination_number": 4.22, "oxygen_bond_angstrom": 1.884, "share_of_its_oxygens_on_Si": 0.27, "share_of_its_oxygens_on_Hf": 0.64}, "La": {"effective_coordination_number": 5.41, "oxygen_bond_angstrom": 2.461, "share_of_its_oxygens_on_Si": 0.5, "share_of_its_oxygens_on_Hf": 0.3}}, "Si_O_Si_bridges": 42, "oxygens_on_one_Si": 12, "O_O_bonds": 0}, "structure_from_the_learned_potentials": {"cell_angstrom": [10.5, 10.5, 29.0], "elements": "Si O Si O O O O O O Si O O O O Si Si O Si O Si O O O O Si O Si Si O O Si O O Si Si Si O O O Si O Si O O O Si Si Si Si O O O O O O O O O O O Si Si O O Si O O Si O O O O O O O Hf Hf O O Hf O O O Hf O O Hf O Hf O O Hf O Hf O O Hf Hf O O Hf O O Hf O O O O Hf Hf Hf O O O O O Hf O Hf O O O O O O O O Hf Hf O O O Hf Hf Hf O O O O O O Hf Hf O O La O O Ga O Ga Ga O O O La Ga O O O Ga O O Ga", "tags": "00010100001101010001111001111001111101100101001000011001000111011110001111212111112121212121211111221211212122221112212222211211122122121222122211111111111111111111", "positions_angstrom": [[9.522, 5.212, 6.534], [1.116, 10.161, 7.744], [8.882, 2.516, 6.527], [1.632, 9.724, 11.783], [2.77, 6.05, 5.701], [8.47, 3.035, 12.448], [8.828, 3.955, 5.75], [6.67, 3.954, 9.1], [2.35, 8.626, 5.819], [1.227, 9.735, 6.154], [10.268, 7.986, 12.57], [9.108, 5.594, 12.552], [7.623, 1.512, 6.26], [4.558, 8.004, 10.394], [9.323, 7.994, 6.473], [3.419, 4.386, 9.257], [2.025, 3.406, 5.439], [4.542, 7.228, 8.984], [2.175, 1.933, 7.489], [2.696, 0.382, 11.376], [8.495, 1.286, 10.522], [0.183, 1.304, 9.253], [2.171, 1.852, 11.854], [5.944, 7.46, 8.166], [6.15, 8.318, 6.786], [4.105, 10.45, 12.006], [8.949, 7.144, 12.094], [9.964, 8.005, 9.572], [2.755, 0.522, 9.744], [8.635, 5.38, 7.901], [1.447, 2.0, 6.032], [7.618, 7.751, 12.807], [6.477, 7.202, 15.141], [7.126, 8.387, 14.26], [9.436, 4.175, 11.833], [2.026, 3.462, 11.747], [1.71, 0.561, 5.311], [4.26, 3.046, 9.549], [3.005, 9.061, 17.582], [3.375, 7.465, 6.27], [9.518, 6.581, 5.691], [7.627, 1.826, 11.753], [7.717, 8.217, 6.366], [4.334, 5.677, 9.552], [3.365, 7.484, 7.895], [2.111, 4.739, 6.415], [1.211, 8.158, 11.766], [8.258, 4.146, 8.876], [6.875, 0.624, 7.426], [3.033, 4.495, 7.71], [9.944, 7.774, 7.979], [7.212, 0.717, 12.804], [0.509, 3.903, 12.221], [5.924, 9.937, 6.878], [8.842, 2.826, 8.125], [9.702, 9.534, 9.978], [4.935, 7.755, 5.814], [0.576, 4.932, 6.913], [10.242, 9.147, 5.785], [0.915, 7.648, 10.232], [9.261, 0.457, 9.392], [5.802, 2.662, 9.536], [5.98, 1.523, 8.418], [8.854, 7.181, 10.466], [2.448, 10.176, 16.492], [9.101, 4.282, 10.255], [5.716, 4.973, 13.826], [1.67, 0.915, 8.642], [10.326, 1.927, 6.155], [8.086, 10.448, 8.271], [2.165, 4.152, 10.274], [2.284, 7.21, 12.502], [5.726, 3.385, 16.133], [8.32, 9.013, 19.389], [1.36, 4.692, 23.684], [10.048, 8.578, 15.917], [8.365, 6.137, 22.154], [4.498, 8.844, 19.862], [8.402, 1.017, 20.017], [10.13, 0.204, 19.139], [6.728, 0.886, 17.679], [7.996, 3.64, 19.564], [6.608, 2.302, 21.678], [10.154, 3.651, 19.809], [1.353, 2.249, 23.621], [3.88, 0.005, 15.784], [3.108, 3.545, 23.26], [0.36, 4.058, 15.966], [6.61, 3.552, 23.265], [1.345, 6.574, 20.066], [4.863, 9.943, 23.681], [2.85, 2.223, 19.571], [10.107, 7.544, 21.663], [2.711, 7.988, 19.386], [5.482, 5.789, 17.021], [9.562, 7.45, 17.481], [6.615, 2.071, 19.507], [6.302, 8.2, 19.74], [6.613, 10.272, 21.867], [8.366, 9.949, 23.678], [7.021, 5.2, 18.699], [3.113, 5.016, 21.869], [8.332, 9.122, 15.026], [4.504, 7.613, 16.678], [10.109, 10.271, 21.857], [4.805, 1.343, 20.087], [3.108, 2.294, 21.673], [5.575, 3.779, 18.9], [4.863, 0.886, 22.158], [10.113, 8.798, 23.247], [1.36, 0.883, 22.146], [10.102, 2.298, 21.667], [2.346, 3.639, 18.048], [4.118, 2.067, 17.699], [3.618, 7.135, 15.02], [8.361, 2.256, 23.63], [4.863, 6.134, 22.157], [7.938, 5.121, 16.737], [3.114, 8.797, 23.251], [6.623, 7.55, 21.672], [3.116, 7.543, 21.668], [3.115, 10.268, 21.86], [4.857, 4.695, 23.689], [1.315, 9.404, 15.601], [0.746, 8.932, 19.23], [1.362, 7.501, 23.616], [5.633, 6.356, 19.668], [10.009, 7.248, 19.425], [5.257, 1.429, 16.304], [8.372, 7.506, 23.629], [6.612, 5.022, 21.875], [1.457, 0.853, 19.995], [8.361, 0.89, 22.152], [1.362, 6.129, 22.15], [4.145, 4.198, 17.313], [4.856, 2.252, 23.634], [8.234, 6.348, 20.013], [4.868, 7.502, 23.627], [8.362, 4.7, 23.685], [10.112, 5.016, 21.864], [3.336, 6.619, 18.015], [6.618, 8.799, 23.257], [10.108, 3.546, 23.256], [1.364, 9.943, 23.671], [6.213, 2.316, 11.066], [4.606, 7.393, 12.585], [10.12, 5.223, 18.559], [9.45, 10.176, 17.274], [7.688, 9.744, 17.713], [10.375, 6.658, 15.294], [6.515, 5.294, 15.475], [4.484, 3.644, 14.063], [6.265, 8.544, 17.629], [3.088, 4.124, 12.793], [4.972, 1.85, 14.198], [1.782, 5.641, 14.453], [5.444, 0.432, 13.116], [5.781, 9.251, 13.892], [1.502, 3.552, 20.313], [10.274, 2.229, 18.406], [1.022, 2.756, 17.058], [1.692, 0.992, 17.109], [3.32, 4.148, 15.47], [9.781, 5.461, 16.691]]}, "structure_after_r2SCAN": {"cell_angstrom": [10.5, 10.5, 29.0], "elements": "Si O Si O O O O O O Si O O O O Si Si O Si O Si O O O O Si O Si Si O O Si O O Si Si Si O O O Si O Si O O O Si Si Si Si O O O O O O O O O O O Si Si O O Si O O Si O O O O O O O Hf Hf O O Hf O O O Hf O O Hf O Hf O O Hf O Hf O O Hf Hf O O Hf O O Hf O O O O Hf Hf Hf O O O O O Hf O Hf O O O O O O O O Hf Hf O O O Hf Hf Hf O O O O O O Hf Hf O O La O O Ga O Ga Ga O O O La Ga O O O Ga O O Ga", "tags": "00010100001101010001111001111001111101100101001000011001000111011110001111212111112121212121211111221211212122221112212222211211122122121222122211111111111111111111", "positions_angstrom": [[9.522, 5.212, 6.534], [1.116, 10.161, 7.744], [8.882, 2.516, 6.527], [1.577, 9.751, 11.775], [2.77, 6.05, 5.701], [8.422, 3.061, 12.451], [8.828, 3.955, 5.75], [6.67, 3.954, 9.1], [2.35, 8.626, 5.819], [1.227, 9.735, 6.154], [10.201, 8.018, 12.53], [9.002, 5.639, 12.54], [7.623, 1.512, 6.26], [4.533, 8.029, 10.371], [9.323, 7.994, 6.473], [3.395, 4.395, 9.255], [2.025, 3.406, 5.439], [4.542, 7.228, 8.984], [2.175, 1.933, 7.489], [2.61, 0.434, 11.357], [8.487, 1.305, 10.526], [0.177, 1.304, 9.246], [1.996, 1.887, 11.789], [5.944, 7.46, 8.166], [6.15, 8.318, 6.786], [4.04, 10.593, 11.935], [8.872, 7.188, 12.052], [9.927, 8.022, 9.56], [2.744, 0.524, 9.733], [8.635, 5.38, 7.901], [1.447, 2.0, 6.032], [7.535, 7.814, 12.722], [6.269, 7.273, 14.966], [6.955, 8.462, 14.132], [9.357, 4.22, 11.834], [1.922, 3.496, 11.667], [1.71, 0.561, 5.311], [4.246, 3.063, 9.559], [2.735, 9.167, 17.374], [3.375, 7.465, 6.27], [9.518, 6.581, 5.691], [7.604, 1.834, 11.751], [7.717, 8.217, 6.366], [4.312, 5.683, 9.569], [3.365, 7.484, 7.895], [2.111, 4.739, 6.415], [1.152, 8.192, 11.729], [8.258, 4.146, 8.876], [6.875, 0.624, 7.426], [3.033, 4.495, 7.71], [9.944, 7.774, 7.979], [7.175, 0.745, 12.817], [0.439, 3.991, 12.199], [5.924, 9.937, 6.878], [8.842, 2.826, 8.125], [9.675, 9.546, 9.987], [4.935, 7.755, 5.814], [0.576, 4.932, 6.913], [10.242, 9.147, 5.785], [0.875, 7.666, 10.205], [9.25, 0.47, 9.396], [5.786, 2.669, 9.528], [5.98, 1.523, 8.418], [8.801, 7.196, 10.426], [2.219, 10.335, 16.32], [9.081, 4.3, 10.253], [5.515, 5.102, 13.666], [1.67, 0.915, 8.642], [10.326, 1.927, 6.155], [8.086, 10.448, 8.271], [2.079, 4.149, 10.184], [2.196, 7.197, 12.425], [5.499, 3.577, 15.969], [8.056, 9.209, 19.2], [1.032, 4.883, 23.483], [9.852, 8.741, 15.764], [8.037, 6.328, 21.953], [4.196, 9.003, 19.652], [8.086, 1.215, 19.834], [9.824, 0.357, 18.969], [6.477, 1.032, 17.508], [7.688, 3.821, 19.378], [6.28, 2.493, 21.477], [9.843, 3.796, 19.615], [1.025, 2.44, 23.421], [3.658, 0.182, 15.643], [2.781, 3.736, 23.06], [0.087, 4.18, 15.787], [6.282, 3.742, 23.064], [1.039, 6.737, 19.874], [4.535, 10.134, 23.48], [2.539, 2.377, 19.364], [9.779, 7.735, 21.462], [2.418, 8.112, 19.182], [5.243, 5.948, 16.872], [9.268, 7.639, 17.304], [6.303, 2.257, 19.318], [6.006, 8.393, 19.544], [6.285, 10.462, 21.667], [8.038, 10.14, 23.478], [6.726, 5.38, 18.519], [2.785, 5.206, 21.668], [8.108, 9.233, 14.928], [4.25, 7.748, 16.523], [9.781, 10.462, 21.656], [4.493, 1.515, 19.895], [2.78, 2.485, 21.472], [5.27, 3.977, 18.742], [4.535, 1.077, 21.958], [9.785, 8.989, 23.046], [1.033, 1.074, 21.945], [9.774, 2.489, 21.466], [2.04, 3.79, 17.85], [3.879, 2.265, 17.529], [3.418, 7.2, 14.879], [8.033, 2.447, 23.429], [4.535, 6.325, 21.956], [7.704, 5.268, 16.586], [2.786, 8.988, 23.05], [6.295, 7.741, 21.471], [2.788, 7.734, 21.467], [2.787, 10.458, 21.659], [4.529, 4.886, 23.488], [1.091, 9.606, 15.398], [0.46, 9.095, 19.026], [1.034, 7.692, 23.416], [5.328, 6.557, 19.468], [9.704, 7.424, 19.233], [5.027, 1.604, 16.155], [8.044, 7.697, 23.428], [6.284, 5.213, 21.674], [1.134, 1.023, 19.818], [8.033, 1.081, 21.951], [1.034, 6.32, 21.949], [3.849, 4.389, 17.172], [4.528, 2.443, 23.434], [7.91, 6.553, 19.814], [4.54, 7.693, 23.426], [8.034, 4.891, 23.485], [9.784, 5.207, 21.664], [3.053, 6.712, 17.826], [6.29, 8.99, 23.056], [9.78, 3.737, 23.056], [1.036, 10.134, 23.471], [6.196, 2.314, 11.054], [4.531, 7.291, 12.549], [9.832, 5.394, 18.392], [9.209, 10.342, 17.085], [7.449, 9.884, 17.49], [10.21, 6.805, 15.199], [6.287, 5.382, 15.344], [4.327, 3.736, 13.948], [6.005, 8.711, 17.429], [3.0, 4.183, 12.655], [4.875, 1.963, 14.059], [1.551, 5.71, 14.296], [5.377, 0.514, 13.028], [5.618, 9.305, 13.745], [1.191, 3.712, 20.112], [9.97, 2.38, 18.204], [0.735, 2.869, 16.868], [1.474, 1.134, 16.992], [3.095, 4.234, 15.309], [9.539, 5.601, 16.527]]}, "run_times": ["melt and quench of 2 cells with the learned potential PET-MAD, 64 runs (164 atoms): 2,254 to 5,695 s each on 4 vCPUs (AMD EPYC, Intel Xeon).", "r²SCAN relaxation, 128 runs (164 atoms): 129 to 1,368 s each on 16 vCPUs (AMD EPYC, Intel Xeon).", "HSE06 single point, 4 runs (164 atoms): 398 to 776 s each on 16 vCPUs (AMD EPYC)."]}